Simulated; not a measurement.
{"material": "amorphous Mg₀.₇Hf₀.₃O₀.₉₅N₀.₂₄ on Si", "family": "amorphous insulators on silicon, germanium and other cubic channels", "design": {"channel": "Si", "host": "Mg", "guest": "Hf", "share": 0.3, "nitrogen": 0.2}, "what": "one cell of amorphous Mg₀.₇Hf₀.₃O₀.₉₅N₀.₂₄", "formula": "Hf17Mg40N14O53", "method": "Quenched from the melt with the learned potential PET-MAD, which also gave the vibrations, and relaxed with its cell in r²SCAN (our DFT code). The gap with vibrations is from one snapshot, so its difference from the gap at rest is noisy. A gap is at Γ. It passes over one filled level for every 20 anions, and up to as many empty ones that are spread over fewer than ten atoms. The optical permittivity is from r²SCAN in VASP.", "check_against_measurements": {"summary": "This method failed its check, against internal photoemission from one group on 12 channels and photoemission from seven groups on silicon. Between channels, a change in the insulator's conduction edge over the channel's valence edge was 0.68 eV off (root mean square), where 0.5 was allowed and predicting no change gives 0.70. A change of insulator was 0.69 eV off for electrons, against 0.64, and 0.87 for holes, against 0.92. Without silica, both were about twice as far off as predicting no change. Against internal photoemission, the conduction edges of insulators other than silica lay 0.5 eV too low on silicon, on average, and 0.5 eV too high on germanium. Barriers for holes were 0.7 eV too high on average, and Al₂O₃'s and HfO₂'s on silicon 0.9 to 2.3 eV too high. Nine of the alloy channels weren't compared, SiGe among them. The channel's gap, which the barrier for electrons subtracts, is unchecked, as are the density, the permittivity and the bonds.", "properties": {}}, "caveats": ["By our own rule, a cell is partly crystallised if its cations' strongest Bragg peak is over half a perfect crystal's. Glassy ones have 0.15 to 0.4 of it, and some lie between.", "The hybrid's gaps of these glasses can miss those of real films by about 2 eV either way. Silica's is 9.9 eV against a measured 8.9 (Afanas'ev and Stesmans, 2000)."], "quench_ps": 13.8, "partly_crystallised": false, "density_g_cm3": 5.649, "optical_permittivity_zz": 3.895, "gap_ev": {"r2scan": 3.237, "hse06": 4.025, "dielectric_dependent_pbe0": 4.809, "dielectric_dependent_pbe0_with_vibrations": 4.684}, "cations": {"Hf": {"anions_around": 5.941, "median_bond_angstrom": 2.108}, "Mg": {"anions_around": 4.825, "median_bond_angstrom": 2.068}}, "largest_force_left_ev_angstrom": 0.048, "structure_from_learned_potential": {"lattice_angstrom": [[11.407, 0.0, 0.0], [0.0, 11.407, 0.0], [0.0, 0.0, 11.407]], "sites_fractional": [["Mg", 0.4424, 0.5388, 0.3938], ["O", 0.5907, 0.8277, 0.2955], ["Mg", 0.7313, 0.48, 0.8728], ["N", 0.9725, 0.1911, 0.0672], ["Mg", 0.8316, 0.993, 0.4263], ["O", 0.4394, 0.5019, 0.0323], ["O", 0.5122, 0.8407, 0.7836], ["Hf", 0.6083, 0.425, 0.6218], ["Hf", 0.5024, 0.9931, 0.855], ["O", 0.0433, 0.7427, 0.808], ["Mg", 0.9637, 0.1169, 0.2366], ["O", 0.0315, 0.4851, 0.7434], ["Mg", 0.1905, 0.6928, 0.7249], ["Hf", 0.6795, 0.6764, 0.3257], ["O", 0.7291, 0.7009, 0.1434], ["Hf", 0.2471, 0.0058, 0.1048], ["O", 0.1897, 0.1493, 0.0059], ["Mg", 0.7409, 0.7335, 0.9257], ["O", 0.3306, 0.1745, 0.4129], ["Hf", 0.3481, 0.3181, 0.5158], ["O", 0.381, 0.4311, 0.8142], ["O", 0.0932, 0.7872, 0.3976], ["O", 0.5448, 0.577, 0.7132], ["Mg", 0.6032, 0.7381, 0.6585], ["O", 0.2904, 0.2687, 0.6825], ["O", 0.5867, 0.0023, 0.0174], ["Hf", 0.835, 0.3056, 0.081], ["Mg", 0.685, 0.1372, 0.2719], ["N", 0.6393, 0.0744, 0.7504], ["N", 0.1408, 0.024, 0.2521], ["O", 0.881, 0.6062, 0.928], ["Hf", 0.6632, 0.3962, 0.2714], ["Mg", 0.1076, 0.8424, 0.238], ["O", 0.2954, 0.3291, 0.1382], ["O", 0.8557, 0.0597, 0.8563], ["O", 0.7152, 0.1994, 0.9915], ["Hf", 0.024, 0.0933, 0.9207], ["Mg", 0.7637, 0.0287, 0.0201], ["O", 0.8249, 0.8636, 0.001], ["N", 0.3874, 0.037, 0.2076], ["Mg", 0.3793, 0.8775, 0.651], ["O", 0.4288, 0.2042, 0.9219], ["Mg", 0.2111, 0.4201, 0.7531], ["Mg", 0.398, 0.2255, 0.2576], ["N", 0.2237, 0.5754, 0.5979], ["Mg", 0.0004, 0.4625, 0.9182], ["Mg", 0.206, 0.434, 0.3278], ["O", 0.3837, 0.0488, 0.729], ["Mg", 0.3461, 0.7335, 0.2134], ["O", 0.0925, 0.3063, 0.2687], ["Mg", 0.0813, 0.4867, 0.5377], ["O", 0.5159, 0.2526, 0.5996], ["Mg", 0.9879, 0.1042, 0.6152], ["Mg", 0.8119, 0.7832, 0.5379], ["O", 0.7819, 0.5011, 0.6926], ["O", 0.1612, 0.3882, 0.9359], ["O", 0.931, 0.3957, 0.5107], ["N", 0.5626, 0.5541, 0.2691], ["O", 0.307, 0.588, 0.2932], ["Mg", 0.8564, 0.5756, 0.1195], ["Mg", 0.9681, 0.6752, 0.373], ["O", 0.4538, 0.4649, 0.544], ["O", 0.0772, 0.5412, 0.3689], ["O", 0.3214, 0.6818, 0.8448], ["O", 0.207, 0.8537, 0.6587], ["Mg", 0.4527, 0.2705, 0.7649], ["Mg", 0.1001, 0.9095, 0.7782], ["O", 0.9742, 0.4344, 0.0974], ["N", 0.6982, 0.1182, 0.4502], ["N", 0.8219, 0.2908, 0.2705], ["Mg", 0.3329, 0.7941, 0.9746], ["Mg", 0.5467, 0.1806, 0.0492], ["O", 0.6868, 0.6633, 0.5018], ["Hf", 0.5764, 0.0772, 0.5708], ["Mg", 0.9613, 0.4225, 0.3075], ["Mg", 0.9874, 0.7853, 0.9761], ["N", 0.5668, 0.2615, 0.2089], ["O", 0.3415, 0.9633, 0.9433], ["O", 0.4521, 0.7425, 0.5633], ["O", 0.1766, 0.3425, 0.4858], ["Mg", 0.4018, 0.4607, 0.1908], ["O", 0.8493, 0.2205, 0.6582], ["O", 0.9783, 0.7566, 0.1561], ["Hf", 0.4589, 0.5767, 0.8723], ["Mg", 0.5768, 0.6131, 0.0957], ["O", 0.9291, 0.6514, 0.558], ["Hf", 0.8281, 0.8461, 0.1835], ["Mg", 0.2817, 0.116, 0.8645], ["O", 0.4615, 0.7535, 0.0841], ["N", 0.6882, 0.3943, 0.4648], ["O", 0.8588, 0.3508, 0.882], ["Mg", 0.0885, 0.8908, 0.53], ["O", 0.4385, 0.9848, 0.5057], ["N", 0.9177, 0.9379, 0.5983], ["O", 0.6703, 0.9061, 0.5797], ["O", 0.7287, 0.4524, 0.1002], ["N", 0.7775, 0.7656, 0.7481], ["O", 0.231, 0.8232, 0.1153], ["O", 0.8354, 0.5633, 0.3139], ["O", 0.6286, 0.3431, 0.7862], ["Hf", 0.7465, 0.2082, 0.8109], ["Hf", 0.2933, 0.0027, 0.3672], ["Hf", 0.9107, 0.6438, 0.7364], ["O", 0.3289, 0.8277, 0.3582], ["Mg", 0.343, 0.3615, 0.9728], ["N", 0.8074, 0.0197, 0.2086], ["Mg", 0.4887, 0.8391, 0.4315], ["O", 0.6267, 0.6085, 0.9299], ["O", 0.1646, 0.0464, 0.5029], ["N", 0.1082, 0.0957, 0.7631], ["O", 0.8345, 0.8094, 0.3644], ["O", 0.3774, 0.3832, 0.3473], ["Hf", 0.8151, 0.2587, 0.459], ["Hf", 0.1205, 0.3007, 0.0918], ["O", 0.0728, 0.934, 0.9554], ["Mg", 0.2153, 0.6702, 0.4299], ["Hf", 0.7846, 0.9409, 0.7175], ["Mg", 0.3917, 0.5988, 0.6263], ["Mg", 0.1234, 0.1934, 0.404], ["Mg", 0.2429, 0.1031, 0.6414], ["Mg", 0.5176, 0.9084, 0.1515], ["Mg", 0.811, 0.5274, 0.5031], ["Mg", 0.9091, 0.3781, 0.6908], ["O", 0.9542, 0.1386, 0.4292]]}, "structure_after_r2scan": {"lattice_angstrom": [[11.48, 0.164, -0.002], [0.164, 11.544, -0.228], [-0.002, -0.228, 11.208]], "sites_fractional": [["Mg", 0.4438, 0.5657, 0.4136], ["O", 0.6, 0.8303, 0.2909], ["Mg", 0.7333, 0.478, 0.8777], ["N", 0.9687, 0.1895, 0.0671], ["Mg", 0.79, 0.9817, 0.4154], ["O", 0.4381, 0.5073, 0.045], ["O", 0.5108, 0.8461, 0.7602], ["Hf", 0.608, 0.4249, 0.6287], ["Hf", 0.5004, 0.9944, 0.845], ["O", 0.042, 0.7343, 0.81], ["Mg", 0.9532, 0.1178, 0.237], ["O", 0.0283, 0.4759, 0.7417], ["Mg", 0.1858, 0.6905, 0.7203], ["Hf", 0.6883, 0.6795, 0.3277], ["O", 0.7371, 0.6978, 0.1416], ["Hf", 0.2467, 0.0115, 0.1031], ["O", 0.1864, 0.1505, 0.0067], ["Mg", 0.7427, 0.7289, 0.9297], ["O", 0.3724, 0.1733, 0.4307], ["Hf", 0.3515, 0.3277, 0.5236], ["O", 0.3809, 0.442, 0.8238], ["O", 0.1013, 0.776, 0.3952], ["O", 0.5452, 0.5809, 0.7219], ["Mg", 0.6061, 0.7275, 0.6567], ["O", 0.2926, 0.2779, 0.691], ["O", 0.5863, 0.0003, 0.0107], ["Hf", 0.8308, 0.3029, 0.0796], ["Mg", 0.6799, 0.1444, 0.2649], ["N", 0.636, 0.076, 0.747], ["N", 0.1463, 0.0309, 0.2557], ["O", 0.8763, 0.5957, 0.9271], ["Hf", 0.6596, 0.3996, 0.2762], ["Mg", 0.1184, 0.8483, 0.2427], ["O", 0.2804, 0.3457, 0.1511], ["O", 0.8537, 0.0604, 0.8557], ["O", 0.7113, 0.1965, 0.995], ["Hf", 0.0232, 0.0956, 0.9143], ["Mg", 0.7627, 0.0259, 0.0191], ["O", 0.8273, 0.8614, 0.9978], ["N", 0.3906, 0.0508, 0.1995], ["Mg", 0.375, 0.8756, 0.6403], ["O", 0.422, 0.2135, 0.9271], ["Mg", 0.2108, 0.425, 0.7592], ["Mg", 0.404, 0.2326, 0.2654], ["N", 0.2247, 0.5569, 0.6022], ["Mg", 0.9971, 0.4559, 0.9177], ["Mg", 0.2029, 0.409, 0.3232], ["O", 0.3814, 0.0549, 0.7228], ["Mg", 0.3426, 0.7311, 0.1991], ["O", 0.0803, 0.2938, 0.2701], ["Mg", 0.0816, 0.4695, 0.5427], ["O", 0.5183, 0.2609, 0.6095], ["Mg", 0.9798, 0.1013, 0.6165], ["Mg", 0.8255, 0.7823, 0.5413], ["O", 0.7816, 0.4995, 0.6955], ["O", 0.1592, 0.388, 0.9382], ["O", 0.9294, 0.3893, 0.5079], ["N", 0.5656, 0.5618, 0.2798], ["O", 0.3127, 0.5999, 0.2971], ["Mg", 0.8542, 0.5664, 0.1179], ["Mg", 0.9736, 0.6686, 0.3725], ["O", 0.4575, 0.4683, 0.5517], ["O", 0.0812, 0.5277, 0.3708], ["O", 0.3274, 0.686, 0.8307], ["O", 0.2063, 0.8446, 0.6539], ["Mg", 0.4524, 0.2833, 0.7755], ["Mg", 0.0795, 0.9064, 0.758], ["O", 0.9703, 0.4299, 0.0984], ["N", 0.6845, 0.1275, 0.4445], ["N", 0.8169, 0.2867, 0.27], ["Mg", 0.3301, 0.8046, 0.9602], ["Mg", 0.5403, 0.179, 0.0492], ["O", 0.6953, 0.6694, 0.5051], ["Hf", 0.5674, 0.0856, 0.567], ["Mg", 0.9562, 0.4153, 0.3153], ["Mg", 0.9981, 0.7952, 0.9771], ["N", 0.5634, 0.2711, 0.2071], ["O", 0.344, 0.9696, 0.9377], ["O", 0.4471, 0.7197, 0.54], ["O", 0.1789, 0.3217, 0.4832], ["Mg", 0.4005, 0.4698, 0.2061], ["O", 0.8409, 0.2186, 0.6558], ["O", 0.9889, 0.7706, 0.1543], ["Hf", 0.4605, 0.5836, 0.886], ["Mg", 0.5827, 0.6074, 0.1026], ["O", 0.933, 0.6439, 0.5592], ["Hf", 0.8314, 0.844, 0.1809], ["Mg", 0.2811, 0.1241, 0.8628], ["O", 0.4607, 0.751, 0.0681], ["N", 0.6889, 0.3973, 0.4685], ["O", 0.8581, 0.3448, 0.8819], ["Mg", 0.1002, 0.8937, 0.5208], ["O", 0.447, 0.9702, 0.5058], ["N", 0.9393, 0.9278, 0.6237], ["O", 0.6986, 0.921, 0.5621], ["O", 0.7253, 0.4523, 0.1023], ["N", 0.776, 0.7649, 0.7474], ["O", 0.2311, 0.8293, 0.1043], ["O", 0.8399, 0.5612, 0.3137], ["O", 0.6287, 0.3477, 0.7975], ["Hf", 0.7408, 0.2074, 0.812], ["Hf", 0.311, 0.0139, 0.3658], ["Hf", 0.9095, 0.6384, 0.7399], ["O", 0.3396, 0.8454, 0.3322], ["Mg", 0.3374, 0.3731, 0.983], ["N", 0.8012, 0.0157, 0.2112], ["Mg", 0.4851, 0.8283, 0.4191], ["O", 0.6293, 0.6074, 0.9355], ["O", 0.1791, 0.0453, 0.498], ["N", 0.1054, 0.1062, 0.7566], ["O", 0.8406, 0.8056, 0.3644], ["O", 0.3738, 0.3904, 0.3566], ["Hf", 0.8096, 0.2539, 0.4604], ["Hf", 0.1127, 0.3, 0.0925], ["O", 0.0737, 0.9375, 0.9409], ["Mg", 0.2045, 0.6433, 0.4327], ["Hf", 0.7883, 0.9389, 0.7197], ["Mg", 0.3879, 0.599, 0.6442], ["Mg", 0.1118, 0.1799, 0.4009], ["Mg", 0.2402, 0.1222, 0.6385], ["Mg", 0.5153, 0.9083, 0.1458], ["Mg", 0.8105, 0.5259, 0.508], ["Mg", 0.9053, 0.3721, 0.6919], ["O", 0.9481, 0.1307, 0.4341]]}, "run_times": ["r²SCAN and HSE06 on the channel's crystal in our DFT code (8 atoms): 26 s on 16 vCPUs (Intel Xeon).", "melt, quench and vibrations of the glass with PET-MAD, 6 runs (124 atoms): 1,098 to 3,305 s each on 4 vCPUs (AMD EPYC, Intel Xeon).", "r²SCAN relaxation of the glass in our DFT code, 6 runs (124 atoms): 151 to 532 s each on 16 vCPUs (AMD EPYC, Intel Xeon).", "levels of the glass in our DFT code, once with HSE06 and twice with dielectric-dependent PBE0, 6 runs (124 atoms): 414 to 1,135 s each on 16 vCPUs (AMD EPYC, Intel Xeon).", "melt and quench of the insulator on the channel with PET-MAD, 10 runs (240 atoms): 863 to 1,317 s each on 16 vCPUs (AMD EPYC, Intel Xeon).", "r²SCAN relaxation of the stack in our DFT code, 10 runs (240 atoms): 145 to 435 s each on 16 vCPUs (AMD EPYC, Intel Xeon)."]}